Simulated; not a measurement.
{"formula": "YN", "space_group": "Fm-3m", "property": "orbital make-up of the electronic states", "method": {"name": "r²SCAN, with Löwdin's projections of the states", "program": "our DFT code", "known_error": "In our tests on 61 crystals, our DFT code and VASP agreed within 0.05 eV on a centre and 1 point on a share nine times in ten, but another choice of orbitals often changes a share by 10 to 60% of itself, and typically moves a centre by 0.1 eV, or by 0.3 for an early metal's d and 0.7 for a metal's p."}, "notes": ["Our DFT code projects the states on free atoms' orbitals, made orthogonal by Löwdin's method, and our own script averages over energy, so counts and shares are approximate.", "A shell's centre is the mean energy of the middle 80% of its filled states, over all its element's atoms, and its marks are the means around their 10% and 90% points. Its count includes its share of the bonds, so a formally empty shell has one too.", "What a shell has below the lowest energy that is counted, as in the 2s bands of N, O and F, is left out, so its count can be short.", "Energies are from the valence-band top, and states are counted down to −12 eV. A shell may have gaps between its marks, so its centre is a mean and needn't be a level. Weight in a distant band can pull a mark far out, and the centre too.", "The shares of the highest filled and the lowest empty state are means over any states that are degenerate with them. Those within 0.3 eV can differ, since a flatter band nearby can outweigh that state.", "The rest of the states lies in shells that aren't named, such as most elements' outer s, or in no orbital, as between the atoms. Most metals' empty p shells aren't projected on, so their neighbours' counts and shares take in part of that weight.", "The d shell of Y is wide enough to take in part of the neighbours' states, so its weight in the filled states can be too high."], "structure": {"cell": {"a": 4.896}, "sites": [["Y", "4a", 0, 0, 0], ["N", "4b", 0.5, 0.5, 0.5]], "relaxed_in": "r²SCAN", "starting_structure": "a measured one from the Crystallography Open Database"}, "values": {"filled_shells": {"Y 4d": {"electrons_per_atom": 1.4, "centre_eV": -1.95, "lower_mark_eV": -3.2, "upper_mark_eV": -1.1}, "N 2p": {"electrons_per_atom": 4.2, "centre_eV": -1.77, "lower_mark_eV": -3.0, "upper_mark_eV": -0.8}}, "shares_within_0.3_eV_of_the_valence_band_top_percent": {"N 2p": 91, "Y 4d": 6, "the rest": 3}, "shares_within_0.3_eV_of_the_conduction_band_bottom_percent": {"Y 4d": 92, "N 2p": 7, "the rest": 1}, "shares_of_the_highest_filled_state_percent": {"N 2p": 97, "the rest": 3}, "shares_of_the_lowest_empty_state_percent": {"Y 4d": 100}}, "ground_state": {"method": "r²SCAN", "program": "our DFT code", "energy_above_hull_meV_per_atom": 0, "magnetic_order": "none"}, "notes_on_the_results": {"notes": ["The remaining notes are on the crystal's structure and ground state.", "At its size, the gap in r²SCAN is typically 20 to 40% too narrow, by our tests, and can be under half the real one."]}, "run_times": {"this_property": ["Our DFT code, r²SCAN single point with density of states (2 atoms, 10×10×10 k-mesh, 20×20×20 k-mesh for the density of states): 4 s on 4 vCPUs (AMD EPYC)."]}}